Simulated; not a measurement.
{"formula": "CrNi6Rh2", "space_group": "C2/m", "property": "electric field gradients and quadrupole couplings", "method": {"name": "r²SCAN", "program": "our DFT code", "known_error": "In our tests on 74 crystals, none a known magnet or with a U, 83 quadrupole couplings lay typically 10% from the measured ones, but small ones can be far off, and in four salts with nearly degenerate d orbitals Fe's Mössbauer splittings were mostly 1.6 to 3 times too large."}, "notes": ["The gradients are for atoms at rest. Vzz is the tensor's principal value of largest size. A coupling is the size of eQVzz/h, for the isotope's tabulated quadrupole moment Q (Stone, IAEA, INDC(NDS)-0833, 2021). A site's number counts its element's sites in the structure's order.", "The gradients are those of the magnetic state, whose order, uneven filling of the orbitals or slight distortion can give a site a gradient or an asymmetry that the structure's symmetry forbids. Where it makes a site's atoms differ, the largest is given. An NQR line leaves out the hyperfine field of that order, which would split it.", "The remaining notes are on the crystal's structure and ground state.", "r²SCAN puts the magnetic metals Cr, Fe and Co too low in energy beside many of their compounds, so one that has been made can seem unstable, most of all where that element is among its competing phases.", "A non-collinear magnetic order, of which none was calculated, may be lower.", "r²SCAN can give a metal moments that are too large, or that the real one lacks, and can choose the wrong order."], "caution": "Some of these results are doubtful; see the notes after them.", "structure": {"cell": {"a": 8.085, "b": 3.581, "c": 7.637, "beta": 108.89}, "sites": [["Cr", "2a", 0, 0, 0], ["Ni", "4i", -0.0003, 0, 0.6616], ["Ni", "4i", 0.3343, 0, 0.1154], ["Ni", "4i", 0.338, 0, 0.4489], ["Rh", "4i", 0.3315, 0, 0.7749]], "relaxed_in": "r²SCAN", "starting_structure": "a calculated one from the Alexandria database"}, "values": {"sites": {"Cr": {"Vzz_1e21_V_per_m2": 1.75, "asymmetry": 0.14, "Vzz_axis": "at 87° to its shortest bond (to Rh)", "isotope": "53Cr", "quadrupole_coupling_size_MHz": 6.35, "highest_NQR_line_MHz": 3.19}, "Ni1": {"Vzz_1e21_V_per_m2": 0.75, "asymmetry": 0.22, "isotope": "61Ni", "quadrupole_coupling_size_MHz": 2.94, "highest_NQR_line_MHz": 1.48}, "Ni2": {"Vzz_1e21_V_per_m2": -0.8, "asymmetry": 0.32, "isotope": "61Ni", "quadrupole_coupling_size_MHz": 3.15, "highest_NQR_line_MHz": 1.6}, "Ni3": {"Vzz_1e21_V_per_m2": 0.72, "asymmetry": 0.6, "isotope": "61Ni", "quadrupole_coupling_size_MHz": 2.84, "highest_NQR_line_MHz": 1.5}, "Rh": {"Vzz_1e21_V_per_m2": -2.34, "asymmetry": 0.26}}}, "ground_state": {"method": "r²SCAN", "program": "our DFT code", "energy_above_hull_meV_per_atom": 59, "magnetic_order": "ferrimagnetic", "kind_of_order_is_decided_in_this_method": false}, "notes_on_the_results": {"notes": ["By Löwdin's projections, Cr's d orbitals hold 4.99 electrons, and dxy + dx²−y² − (dxz + dyz)/2 − dz² is 0.00, with z along the axis of Vzz. These counts move charge from anions to cations, so they compare only between sites with like neighbours, and to about 0.03 electron. A positive imbalance makes Vzz more positive, but uneven p orbitals, which aren't counted, often outweigh it.", "The gradient at Ni1, Ni2 and Ni3 is less sure than the known error says. In our repeats of gradients over 0.3 × 10²¹ V/m² that passed our other checks, our DFT code's and VASP's sizes differed by over a quarter at 17 of 48 sites of Ni and 12 of 44 of Ir, against 4% of all others.", "At Ni1, Ni2, Ni3 and Rh, a coarser mesh of k-points may change the gradient by up to a quarter, or by 0.04 × 10²¹ V/m² where it is small.", "The remaining notes are on the crystal's structure and ground state.", "The magnetic order is undecided, since the lowest states are too close to rank with confidence."]}, "run_times": {"this_property": ["Our DFT code, r²SCAN single point with electric field gradients, 2 runs (9 atoms, spin-polarised): 3.1 min (3,920 k-points) and 3.2 min (1,944 k-points) on 16 vCPUs.", "Our DFT code, r²SCAN single point (9 atoms, 960 k-points, spin-polarised): 2.2 min on 16 vCPUs (Intel Xeon).", "Together these used 2.3 vCPU-hours."]}}